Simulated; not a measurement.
{"material": "amorphous La₅₉Ta₃₁Zr₅Te₅ oxide", "nominal_atomic_percent": {"La": 20.63, "O": 65.03, "Ta": 10.84, "Te": 1.75, "Zr": 1.75}, "how_its_cells_were_made": "The learned potential PET-MAD-S 1.6 cooled 6 melts of about 102 atoms (starting temperature 4100 to 4500 K) at 90 to 99 K/ps, with its pressure corrected to DFT's, to 45% of their starting temperature, and then to 300 K in a few ps. VASP, in r²SCAN+rVV10 without spin, then relaxed each glass's atoms and volume at 0 K. Springs kept the hot anions from pairing. So fast a quench leaves more disorder than a real glass has, and the composition may really crystallise or unmix.", "cell": "Number 3 of 6. One cell's values scatter about the glass's.", "atoms_in_the_cell": {"La": 21, "O": 65, "Ta": 11, "Te": 2, "Zr": 1}, "structure": {"method": "A learned potential's quench, last relaxed in r²SCAN+rVV10 by our DFT code.", "cubic_cell_side_angstrom": 11.403, "positions_angstrom": {"La": [[4.64, 3.13, 10.0], [7.9, 2.28, 8.63], [4.57, 8.33, 7.25], [1.81, 3.99, 1.07], [9.91, 7.22, 0.79], [8.37, 1.46, 4.02], [10.05, 11.05, 7.11], [10.86, 5.55, 3.83], [4.25, 1.25, 6.47], [7.83, 4.04, 0.86], [7.62, 5.13, 4.55], [1.84, 5.73, 7.4], [4.13, 10.28, 3.71], [10.66, 4.49, 10.0], [3.72, 6.32, 3.85], [9.66, 7.27, 7.32], [5.13, 2.56, 3.1], [1.06, 8.81, 9.42], [9.54, 9.08, 4.1], [10.11, 0.84, 0.29], [1.32, 1.63, 8.96]], "O": [[2.84, 2.14, 11.22], [3.79, 4.61, 8.39], [9.23, 9.5, 0.0], [11.17, 9.02, 5.91], [10.28, 0.18, 4.69], [7.75, 8.04, 8.97], [10.39, 1.89, 7.75], [7.75, 10.55, 4.07], [9.24, 4.32, 7.93], [5.0, 8.42, 2.41], [0.64, 8.34, 0.39], [11.34, 5.21, 0.8], [6.7, 4.23, 10.0], [0.11, 10.93, 2.07], [8.4, 9.38, 6.38], [0.7, 3.77, 8.14], [6.53, 10.23, 10.57], [3.79, 9.45, 9.25], [10.14, 1.75, 2.51], [7.31, 3.28, 3.08], [0.29, 2.47, 10.8], [3.46, 10.3, 6.07], [8.1, 8.22, 2.31], [6.55, 5.69, 7.43], [7.91, 0.6, 1.2], [3.33, 4.02, 3.01], [10.09, 9.28, 8.79], [8.79, 0.09, 9.37], [2.29, 8.53, 4.06], [5.82, 10.62, 7.69], [7.94, 0.69, 6.48], [11.19, 7.77, 2.87], [5.28, 0.3, 2.16], [5.49, 4.18, 5.1], [1.09, 10.85, 7.45], [3.17, 3.46, 6.2], [9.22, 6.87, 4.97], [4.03, 6.24, 6.22], [1.73, 5.15, 4.56], [5.76, 0.53, 4.94], [3.33, 1.64, 4.35], [9.33, 3.52, 5.21], [0.54, 2.69, 5.41], [8.94, 5.52, 2.4], [1.45, 11.06, 4.48], [2.69, 9.81, 1.6], [5.71, 2.9, 7.59], [2.13, 8.21, 7.11], [6.11, 1.18, 9.96], [4.24, 11.22, 11.28], [6.03, 5.97, 2.98], [8.99, 2.76, 10.75], [5.07, 6.88, 9.39], [5.71, 9.06, 5.32], [3.81, 5.06, 11.34], [2.37, 6.75, 1.91], [8.8, 5.88, 10.58], [1.4, 11.14, 10.66], [2.37, 6.81, 9.73], [5.83, 2.46, 0.77], [11.36, 6.74, 8.74], [11.11, 5.38, 6.25], [3.72, 0.89, 8.77], [1.24, 2.39, 2.91], [6.5, 6.73, 0.21]], "Ta": [[1.5, 8.37, 2.1], [6.94, 10.49, 5.77], [1.6, 9.71, 5.95], [4.94, 10.91, 9.37], [0.2, 0.77, 3.43], [6.21, 0.59, 0.54], [8.41, 9.68, 9.82], [2.19, 3.24, 4.56], [6.47, 7.44, 1.94], [5.04, 4.62, 6.92], [10.56, 3.58, 6.72]], "Te": [[3.85, 6.89, 10.85], [2.55, 0.29, 0.66]], "Zr": [[7.02, 6.15, 9.56]]}}, "density": {"method": "The volume that VASP's r²SCAN+rVV10 gave after the learned potential's quench.", "known_error": "It was 4% from the measured density (root mean square) in 45 oxide glasses and dense films.", "g_per_cm3": 7.05}, "thermal_conductivity": {"method": "Calculated by the harmonic theory of Allen and Feldman, in r²SCAN+rVV10 without spin, by our plane-wave PAW DFT code. That relaxed the cell's atoms again at its volume, to 0.003 eV/Å, and found its force constants by perturbation theory, at 500 eV and Γ. They were interpolated to 4×4×4 wavevectors, with the long-ranged forces of the Born charges. A mode's diffusivity sums its couplings to the others by the heat flux, and we gave that sum's delta function a Gaussian's standard deviation of 0.93 meV, which is four spacings of the lower half of the modes. The modes have Bose–Einstein statistics, and the structure is frozen at every temperature. Anharmonicity, the long free paths of sound waves, any electrons' heat and a film's interfaces are left out.", "known_error": "It usually reads low, and it failed its check on films. For about 55 bulk oxide glasses at room temperature, it gave a median 0.8 of the measured value, and 0.65 to 1.1 for eight in ten. About a quarter of those were measured as diffusivities, which we multiplied by our own heat capacities. For 19 oxide and nitride films the median was 0.8 too, but that range was 0.5 to 1.6, and it predicted the changes between one laboratory's films no better than assuming none. In–Zn and In–Ga–Zn oxides read 0.45 to 0.75, and no oxide of Hf or Zr could be checked. Other temperatures are nearly unchecked, and the cold values can be much lower still, as Si₃N₄'s was at 100 K.", "at_300_k_w_per_m_k": 0.71, "along_x_y_and_z_at_300_k_w_per_m_k": [0.775, 0.668, 0.686], "by_temperature_w_per_m_k": {"100 K": 0.39, "150 K": 0.515, "200 K": 0.604, "250 K": 0.666, "300 K": 0.71, "400 K": 0.763, "500 K": 0.792, "600 K": 0.809}}, "dielectric_response": {"method": "Perturbation theory in r²SCAN+rVV10 by our DFT code, on a shifted 2×2×2 mesh, with the ions' part from the harmonic modes at Γ. One soft mode can dominate that part in a cell.", "known_error": "These weren't themselves checked against measurements. In 356 oxide cells both constants were a median 2% above those of a method in VASP, whose static constant erred by about 25% against measured oxides. That one was 1.6 to 1.8 times too high for five of nine films with much La or Zr, and only 0.4 to 0.6 of the four highest measured constants, those of Nb₂O₅, SrTa₂O₆, LaLuO₃ and a bismuth borate.", "electronic_dielectric_constant": 4.37, "static_dielectric_constant": 24.9, "mean_born_charges_e": {"La": 4.23, "O": -2.54, "Ta": 5.66, "Te": 4.08, "Zr": 5.66}}, "run_times": ["r²SCAN+rVV10 relaxation, perturbation theory with a field and Allen–Feldman sums in our DFT code (100 atoms): 748 s on 16 vCPUs (AMD EPYC)."]}